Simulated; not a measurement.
{"formula": "TaFeNiRh", "space_group": "Pmmm", "property": "magnetic ground state among collinear orders", "method": {"name": "r²SCAN", "program": "dft", "known_error": "On metals of V to Ni other than oxides and halides in our tests, it told rightly whether a magnet has a net moment or is an antiferromagnet in 82 of 96, made strong magnets' net moments 14% too large on average, and gave moments to 13 of 22 that have no magnetic order. Its competing phases and elements may have used any of our builds. Put on one zero, their energies agreed within 0.13 meV per atom in nine of ten, but about one magnetic run in fifty ended in another state."}, "notes": ["The moments are spins alone, and a site's is that within a sphere whose radius is about 0.4 of its atom's shortest bond.", "The values with spin–orbit coupling rest on a further run, with no atom moved and the spins started along c. All the others leave it out.", "Moments that are too large can reverse the polarisation's sign, as they do in iron.", "r²SCAN puts the magnetic metals Cr, Fe and Co too low in energy beside many of their compounds, so one that has been made can seem unstable, most of all where that element is among its competing phases.", "In our tests r²SCAN made most magnetic metals' net moments too large, a few by over half. A weak moment can be several times too large, and even a large one may not be real."], "caution": "Some of these results are doubtful; see the notes after them.", "values": {"magnetic_order": "ferromagnetic", "kind_of_order_is_decided_in_this_method": true, "net_moment_μB_per_formula_unit": 1.88, "magnetisation_T": 0.41, "site_moments_μB": {"Ta": -0.39, "Fe": 2.39, "Ni": 0.11, "Rh": 0.14}, "spin_polarisation_at_fermi_level_percent": -88, "with_spin_orbit": {"sizes_of_spin_moments_μB": {"Ta": 0.39, "Fe": 2.39}, "net_spin_moment_μB_per_formula_unit": 1.9}, "without_it_on_the_same_k_points": {"sizes_of_spin_moments_μB": {"Ta": 0.39, "Fe": 2.4}, "net_spin_moment_μB_per_formula_unit": 1.88}, "list_of_orders": [{"order": "parallel spins", "energy_meV_per_magnetic_atom": 0}, {"order": "spins opposed in 1/6 of the Fe–Fe pairs at 3.75 Å", "energy_meV_per_magnetic_atom": 60}, {"order": "spins opposed in 1/3 of the Fe–Fe pairs at 3.75 Å", "energy_meV_per_magnetic_atom": 114}, {"order": "spins opposed in 2/3 of the Fe–Fe pairs at 3.75 Å", "energy_meV_per_magnetic_atom": 194}, {"order": "spins opposed in all of the Fe–Fe pairs at 3.75 Å", "energy_meV_per_magnetic_atom": 197}]}, "structure": {"cell": {"a": 3.746, "b": 3.745, "c": 3.761}, "sites": [["Ta", "1a", 0, 0, 0], ["Fe", "1f", 0.5, 0.5, 0], ["Ni", "1g", 0, 0.5, 0.5], ["Rh", "1d", 0.5, 0, 0.5]], "relaxed_in": "r²SCAN", "starting_structure": "a calculated one from the Alexandria database"}, "ground_state": {"method": "r²SCAN", "program": "dft", "energy_above_hull_meV_per_atom": 42}, "notes_on_the_results": {"notes": ["By their coarse meshes of k-points, the list's energies can be several meV off.", "The polarisation is averaged over about 0.1 eV, and is negative since it favours the minority spin.", "The opposed moments on Ta are too small to count in the order's name, and over 0.5 μB they would make it ferrimagnetic.", "This is the lowest state found from 15 collinear starts. The list's distances and energies, per Fe, are from rougher runs with fewer k-points, on the structure relaxed from parallel spins. With the two compared states relaxed and with the full k-points, the best other state of short period (spins opposed in 1/3 of the pairs at 3.75 Å) lies 114 meV per Fe higher. An order that turns over less often, as with two layers up and two down, or unevenly, as with one spin in four, lies closer to parallel spins, at +60 meV per Fe in the rougher runs, but isn't counted as the best other state. The list leaves out further states, from +173 up."]}}